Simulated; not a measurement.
{"formula": "PdTe4", "space_group": "Pmna", "property": "Bader charges", "method": {"name": "r²SCAN+rVV10, with Bader's analysis of the density", "program": "our DFT code", "known_error": "In our tests on over 100 crystals, our DFT code's and VASP's mean charges of an element differed by 0.01 e in the median, and by about 0.3 e at most, in perchlorates, where our DFT code's match a calculation with all the electrons."}, "notes": ["Sites are numbered by element in the order of the structure's list, and are given only where an element's atoms differ by 0.05 e or more.", "A Bader charge is not an oxidation state: in a salt it's usually smaller, and in an alloy it also counts how the atoms share the space.", "Our own script averages the atoms' charges, and gives any maximum of the density on a bond between two like atoms of a non-metal or metalloid to those atoms.", "Electrons between the atoms, as in an electride, count as an atom's unless the density has a maximum there.", "The values leave out spin–orbit coupling."], "values": {"mean_charges_e": {"Pd": -0.17, "Te": 0.04}, "charges_of_unlike_sites_e": {"Te1": 0.17, "Te2": -0.09}, "mean_basin_volumes_Å3": {"Pd": 17.9, "Te": 30.7}}, "structure": {"cell": {"a": 7.358, "b": 7.009, "c": 5.452}, "sites": [["Pd", "2a", 0, 0, 0], ["Te", "4g", 0.25, 0.205, 0.25], ["Te", "4h", 0, 0.2923, 0.6781]], "relaxed_in": "r²SCAN+rVV10", "starting_structure": "a calculated one from the Alexandria database"}, "ground_state": {"method": "r²SCAN+rVV10", "program": "our DFT code", "energy_above_hull_meV_per_atom": 69, "magnetic_order": "none"}, "run_times": {"this_property": ["Our DFT code, r²SCAN+rVV10 single point with Bader charges (10 atoms, 300 k-points): 16 s on 16 vCPUs (AMD EPYC)."]}}